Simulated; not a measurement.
{"formula": "Rb2SeBr6", "space_group": "Fm-3m", "property": "spin–orbit splittings at the band edges", "method": {"name": "r²SCAN with spin–orbit coupling", "program": "dft", "known_error": "In our tests on 11 semiconductors with no atom heavier than tellurium, r²SCAN's split-off energies were typically 5% under the measured ones (in Carrier and Wei, arXiv:cond-mat/0403409), while its gaps are usually too narrow, and its spin splittings have had only one test against measurement (Sakano et al., arXiv:1205.3005)."}, "notes": ["The bands, and so the gap, were made self-consistent with spin–orbit coupling, with no atom moved.", "The crystal has an inversion, which with time reversal keeps every level twofold, so no band's spins are split.", "The remaining notes are on the crystal's structure and ground state.", "The gap of a halide in r²SCAN+rVV10 is typically 25 to 35% too narrow, by our tests."], "values": {"r²SCAN_gap_without_the_coupling_eV": 1.86, "r²SCAN_gap_with_the_coupling_eV": 1.75, "valence_top_at": "Γ", "conduction_bottom_at": "L", "valence_split_off_energy_eV": 0.27, "valence_spin_splitting_meV": 0, "valence_spin_splitting_coefficient_α_eV_Å": 0, "conduction_spin_splitting_meV": 0, "conduction_spin_splitting_coefficient_α_eV_Å": 0}, "structure": {"cell": {"a": 10.466}, "sites": [["Rb", "8c", 0.25, 0.25, 0.25], ["Se", "4a", 0, 0, 0], ["Br", "24e", 0.2464, 0, 0]], "relaxed_in": "r²SCAN+rVV10", "starting_structure": "a calculated one from the Alexandria database"}, "ground_state": {"method": "r²SCAN+rVV10", "program": "dft", "energy_above_hull_meV_per_atom": 0, "magnetic_order": "none"}, "notes_on_the_results": {"notes": ["Without the coupling, the valence edge at Γ is a threefold level. With it, the edge there is fourfold, counting spins, and a twofold level lies 266 meV lower, which is the split-off energy.", "Without the coupling, the conduction edge isn't a threefold level that lies clear of the other bands, so it gets no split-off energy."]}, "run_times": {"this_property": ["r²SCAN single point, 2 runs (9 atoms): 5 s (3×3×3 k-mesh) and 7 s (5×5×5 k-mesh) on 4 vCPUs (Intel Xeon).", "r²SCAN single point with band energies, 2 runs (9 atoms, 3×3×3 k-mesh): 9 s (bands at 5 k-points) and 11 s (bands at 21 k-points) on 4 vCPUs (Intel Xeon).", "r²SCAN+SOC single point with band energies (9 atoms, 3×3×3 k-mesh, with a search for the band edges over many further k-points): 12 s on 16 vCPUs (Intel Xeon).", "Together these used 5.3 vCPU-minutes."]}}